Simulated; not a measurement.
{"formula": "K2Be(SO4)2·2H2O", "space_group": "P2_1/c", "property": "effective masses", "method": {"name": "r²SCAN without spin–orbit coupling or phonons, as the bare bands' conductivity masses, averaged over each edge's carriers at 300 K", "program": "The DFT code and BoltzTraP2 26.3.1", "known_error": "We have no test on bands as narrow as its holes', whose masses depend strongly on the functional, and whose real carriers often hop as small polarons, while in our tests the electrons' masses of 12 semiconductors were 8% off HSE06's."}, "notes": ["A carrier's mass is the harmonic mean over directions.", "The distance to the next band is the least at one k-point, among the states within 0.1 eV of the edge.", "A density-of-states mass gives the effective density of states at 300 K, and can lie under the conductivity mass where a band isn't parabolic.", "Values are capped at 50 mₑ. A heavier mass is only rough, and the interpolation's noise can make it far too light.", "Coordinates of k are in the reciprocal axes of the conventional cell.", "The remaining notes are on the crystal's structure and ground state.", "The gap in r²SCAN is typically 20 to 30% too narrow, by our tests."], "caution": "Some of these results are doubtful; see the notes after them.", "structure": {"cell": {"a": 11.109, "b": 11.551, "c": 7.281, "beta": 95.92}, "sites": [["K", "4e", 0.0917, 0.2413, 0.4771], ["K", "4e", 0.3891, 0.0982, 0.8227], ["Be", "4e", 0.233, 0.583, 0.9097], ["H", "4e", 0.0892, 0.5171, 0.6968], ["H", "4e", 0.1883, 0.5854, 0.5951], ["H", "4e", 0.2948, 0.7293, 0.3868], ["H", "4e", 0.4074, 0.6869, 0.9631], ["S", "4e", 0.1259, 0.5531, 0.2473], ["S", "4e", 0.3663, 0.1134, 0.3299], ["O", "4e", 0.01, 0.5948, 0.3059], ["O", "4e", 0.1294, 0.0732, 0.7414], ["O", "4e", 0.1353, 0.6039, 0.059], ["O", "4e", 0.1497, 0.5801, 0.711], ["O", "4e", 0.229, 0.5966, 0.3752], ["O", "4e", 0.269, 0.1867, 0.2406], ["O", "4e", 0.3101, 0.0312, 0.4611], ["O", "4e", 0.3251, 0.6906, 0.8963], ["O", "4e", 0.4254, 0.0458, 0.1954], ["O", "4e", 0.4521, 0.1852, 0.4491]], "relaxed_in": "r²SCAN", "starting_structure": "a calculated one from the Materials Project"}, "values": {"electron_mass_mₑ": 0.57, "electron_masses_by_direction_mₑ": {"at 25° from the normal to the ab plane": 0.55, "across that direction": 0.58}, "electron_density_of_states_mass_mₑ": 0.56, "effective_density_of_conduction_states_at_300_K_per_cm3": 1.1e+19, "conduction_bottom_at": "Γ", "distance_to_the_next_conduction_band_eV": 0.9, "hole_mass_mₑ": "over 50", "hole_masses_by_direction_mₑ": {"along b": "over 50", "at 20° from the normal to the ab plane": "over 50", "at 20° from a": "over 50"}, "hole_density_of_states_mass_mₑ": 32, "effective_density_of_valence_states_at_300_K_per_cm3": 4.5e+21, "valence_top_at": "zone-boundary point k = (0.5, 0, 0)", "distance_to_the_next_valence_band_eV": 0.0}, "ground_state": {"method": "r²SCAN", "program": "dft", "energy_above_hull_meV_per_atom": 0, "magnetic_order": "none"}, "notes_on_the_results": {"notes": ["The valence band comes within 0.02 eV of its top at Γ too.", "Holes, whose edge lies at the zone-boundary point k = (0.5, 0, 0): 460 mₑ along b, 990 at 20° from the normal to the ab plane and 1600 at 20° from a, with a harmonic mean of 780. Their band comes within 0.02 eV of that edge at Γ, where the gap counts as direct. Their density-of-states mass, with all bands and valleys, is 31.8 mₑ. Two bands meet at the edge, to within 5 meV.", "A check of the slopes at some points suggests that the interpolation makes the holes about 12% too heavy."]}, "run_times": {"this_property": ["r²SCAN single point with band energies, 7 runs (76 atoms, 12 k-points): from 11 s (bands at 1 k-point) to 2.8 min (bands at 191 k-points) on 16 vCPUs (AMD EPYC), summing to 8.9 min.", "BoltzTraP2, band interpolation and Boltzmann transport (76 atoms, 14 bands, 291 irreducible k-points): 8 s on 4 vCPUs (AMD EPYC).", "Together these used 2.4 vCPU-hours."]}}